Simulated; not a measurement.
{"material": "amorphous LaAlO₃", "defect": "Ti in place of Al", "method": "These results are calculated by density functional theory, in the hybrid HSE06 unless a key names another functional. The film is modelled by 6 periodic cells, with no surface, which were chosen from 8 for a low energy and a wide gap. First the learned potential PET-MAD-S 1.6 quenched them from the melt at about 60 K/ps, with springs to keep hot anions from pairing. r²SCAN then aged each by keeping whichever of over 100 local disturbances lowered it, and r²SCAN+rVV10 relaxed it to zero stress. Plain r²SCAN then relaxed its atoms once more. Each site is a random Al atom of a cell. The film only relaxes about the defect, and isn't melted or annealed with it, so an impurity that was there during growth may be bonded otherwise. Our plane-wave PAW DFT code relaxed each charge at fixed volume and spin, first in r²SCAN (500 eV) from distorted starts and from the neighbouring charges' structures, and then in HSE06 (450 eV) from the best of those, at the k-point (¼, ¼, ¼), with Γ too for the band edges. Spin–orbit coupling and zero-point motion are left out. Charged cells have Kumagai and Oba's correction, and vertical levels that of Gake et al., both in our own code, with the film's dielectric constants from perturbation theory in r²SCAN, at Γ in one to three of its cells.", "known_error": "In our tests, mostly on vacancies, H and main-group guests in oxides and nitrides, a site's thermodynamic level in HSE06 moved by 0.05 eV in VASP at the same structures (root mean square), by 0.2 in a cell four times as large, and by 0.2 with 60% more starts, which moved a mean of six sites by 0.1. Most hardly moved, and a few by 1 eV or more. Those starts moved HSE06's vertical levels by 0.4 eV, and formation energies in both HSE06 and r²SCAN by 0.2, apart from two sites in Si₃N₄. Where we compared them, HSE06's gaps of such cells lay from about 1.5 eV under measured ones (SiO₂ and AlN) to about 1 over (Nb₂O₅), so whether a level near an edge is in a real film's gap isn't settled.", "check_against_measurements": "In HSE06, eleven vertical levels in amorphous oxides were 0.9 eV from measured absorption, photoemission and detrapping energies (root mean square), which misses our bar of 0.6, though an absorption also has the attraction that these leave out. The error in a change was 1.2 eV, against 2.1 for predicting none. HSE06's thermodynamic levels in two silicate glasses failed against redox potentials in melts: under 80% of pairs were in order, and changes were worse than predicting none. A melt compensates each charge and these cells don't, and the errors follow the defect's charge, by about 1 eV for each unit.", "definitions": "A level is the Fermi level at which two relaxed charges are equal in energy, whatever barrier lies between them. A vertical level keeps the atoms of its first charge, and has no attraction between electron and hole. Each method's edges are its own highest filled and lowest empty levels of the same cell with nothing added. They can be tail states, and they and the film's own traps can lie on the miscoordinated atoms that a fast quench leaves. U is the level at which a charge gains an electron less that at which it loses one. It is given only at sites where every carrier is on or beside the defect, and the spin on the Ti changes in both steps with no bond between anions made or broken, so its mean needn't be the difference of the mean levels. A carrier counts as spread if under about half of it lies in a sphere of 15 atoms' volume. So small a cell can't hold a shallow, hydrogen-like state. A state with no unpaired electron is spin-restricted. Each method has its own state of each charge, which is the lowest that it found, except that one with a spread carrier has to be 0.7 eV lower to count, and one with a carrier trapped elsewhere 0.5 eV. Charges that weren't tried can be lower, as the film itself can trap further carriers. A bond is any contact within 0.45 Å of the covalent radii's sum that no third atom bridges at over 80°. Formation energies have the Fermi level at the method's own valence edge, and exchange atoms with ω-Ti and fcc Al. They leave out what the glass itself gained, where undoing the defect shows a gain. If the Ti held all the change, its formal valence would be the charge plus 3. An atom's spin or share is that in its Voronoi cell.", "charges_tried": ["+1", "0", "−1"], "site": "3 of 6", "place_angstrom": [9.27, 9.07, 5.25], "bonds_of_the_Al_that_was_there_in_r2scan": "O at 1.78, O at 1.78, O at 1.78, O at 1.79 Å", "the_host_cells_atoms_by_number_of_bonds_in_r2scan": {"Al": {"4": 19, "5": 2}, "La": {"6": 5, "7": 14, "8": 1, "9": 1}, "O": {"3": 23, "4": 38, "5": 2}}, "structure_before_relaxing_made_from_the_r2scan_host": {"lattice_angstrom": [[11.332, 0.289, -0.009], [0.288, 11.696, -0.043], [-0.014, -0.048, 11.391]], "positions_angstrom": {"Al1": [4.22, 6.89, 7.41], "Al2": [6.36, 9.76, 7.39], "Al3": [9.14, 10.61, 2.64], "Al4": [6.61, 5.69, 11.42], "Al5": [6.02, 2.15, 4.17], "Al6": [5.39, 3.03, 1.18], "Al7": [6.73, 0.78, 8.24], "Al8": [10.69, 9.24, 0.41], "Al9": [2.46, 10.74, 2.76], "Al10": [7.41, 11.11, 5.25], "Al11": [1.83, 2.21, 9.28], "Al12": [9.64, 5.77, 4.71], "Al13": [2.27, 3.76, 0.57], "Al14": [2.52, 9.67, 0.08], "Al15": [8.37, 2.14, 6.21], "Al16": [7.69, 10.4, 10.29], "Al17": [0.33, 8.42, 3.4], "Al18": [1.83, 5.72, 2.81], "Al19": [10.42, 1.6, 8.35], "Al20": [4.08, 7.48, 1.73], "La21": [7.16, 7.53, 2.71], "La22": [0.74, 7.24, 6.71], "La23": [10.28, 5.28, 1.05], "La24": [4.07, 8.84, 4.82], "La25": [1.41, 10.44, 8.62], "La26": [11.18, 1.09, 0.65], "La27": [5.16, 8.24, 10.09], "La28": [1.58, 6.44, 10.12], "La29": [5.7, 11.02, 2.06], "La30": [7.32, 6.85, 6.57], "La31": [8.86, 7.44, 9.9], "La32": [4.57, 4.0, 8.62], "La33": [3.71, 0.55, 6.22], "La34": [1.33, 3.65, 6.16], "La35": [4.19, 0.34, 10.24], "La36": [10.05, 4.83, 7.87], "La37": [11.36, 0.13, 5.2], "La38": [4.44, 5.01, 4.81], "La39": [2.5, 2.06, 3.14], "La40": [8.19, 2.7, 10.36], "La41": [8.75, 2.63, 3.09], "O42": [0.9, 5.41, 8.15], "O43": [11.14, 5.66, 5.6], "O44": [5.4, 5.62, 7.05], "O45": [6.68, 6.4, 9.81], "O46": [0.99, 8.23, 8.74], "O47": [1.59, 5.32, 1.06], "O48": [2.4, 3.65, 10.2], "O49": [7.17, 2.9, 5.22], "O50": [5.68, 11.31, 8.11], "O51": [2.44, 10.52, 6.48], "O52": [1.12, 2.66, 1.25], "O53": [5.78, 10.42, 5.69], "O54": [2.11, 4.34, 3.9], "O55": [7.66, 9.73, 2.36], "O56": [4.38, 2.38, 4.61], "O57": [1.89, 9.23, 3.41], "O58": [7.91, 9.44, 6.34], "O59": [3.21, 10.84, 1.17], "O60": [9.77, 1.91, 5.15], "O61": [5.22, 8.37, 7.45], "O62": [3.37, 9.92, 9.95], "O63": [4.96, 8.77, 2.56], "O64": [3.75, 3.53, 1.46], "O65": [8.91, 7.47, 4.58], "O66": [0.89, 0.22, 2.89], "O67": [9.0, 2.55, 7.82], "O68": [10.5, 9.46, 2.22], "O69": [1.67, 1.52, 5.32], "O70": [3.71, 6.55, 9.04], "O71": [6.22, 3.98, 11.37], "O72": [3.38, 6.54, 3.02], "O73": [3.4, 4.09, 6.66], "O74": [10.83, 7.5, 11.33], "O75": [9.23, 0.47, 2.06], "O76": [9.17, 9.74, -0.37], "O77": [10.13, 1.41, 10.04], "O78": [1.7, 0.75, 10.23], "O79": [11.07, 11.86, 7.42], "O80": [11.04, 9.12, 5.07], "O81": [8.59, 5.1, 5.97], "O82": [5.89, 6.99, 4.61], "O83": [8.08, 6.33, 0.85], "O84": [9.42, 4.93, 10.08], "O85": [7.49, 0.6, 6.64], "O86": [9.46, 3.07, 0.93], "O87": [0.76, 9.86, 11.37], "O88": [0.43, 2.48, 8.23], "O89": [7.25, 9.23, 8.97], "O90": [6.58, 0.5, 3.95], "O91": [6.18, 2.37, 8.69], "O92": [3.1, 7.04, 6.08], "O93": [3.8, 11.29, 3.76], "O94": [7.56, 0.32, 9.71], "O95": [3.06, 8.03, 0.41], "O96": [5.42, 6.73, 0.87], "O97": [9.02, 10.65, 4.44], "O98": [5.25, 1.35, 0.69], "O99": [0.45, 6.73, 3.13], "O100": [9.46, 4.92, 3.2], "O101": [3.29, 1.79, 8.36], "O102": [9.52, 7.13, 7.76], "O103": [6.15, 10.3, -0.23], "O104": [6.32, 3.06, 2.68], "Ti105": [9.27, 9.07, 5.25]}}, "gap_in_hse06_ev": 5.32, "gap_in_r2scan_ev": 4.25, "levels": [{"charges": "+1/0", "above_valence_edge_in_hse06_ev": 3.49, "below_conduction_edge_in_hse06_ev": 1.83, "above_valence_edge_in_r2scan_ev": 2.96}, {"charges": "0/−1", "above_valence_edge_in_hse06_ev": 4.4, "below_conduction_edge_in_hse06_ev": 0.93, "above_valence_edge_in_r2scan_ev": 3.6}], "vertical_levels": [{"from_charge": "+1", "to_charge": "0", "above_valence_edge_in_hse06_ev": 4.99, "below_conduction_edge_in_hse06_ev": 0.34}, {"from_charge": "0", "to_charge": "+1", "above_valence_edge_in_hse06_ev": 1.87, "below_conduction_edge_in_hse06_ev": 3.46}, {"from_charge": "0", "to_charge": "−1", "above_valence_edge_in_hse06_ev": 5.63, "below_conduction_edge_in_hse06_ev": -0.31, "notes_on_hse06": ["Here it lies within the conduction band."]}, {"from_charge": "−1", "to_charge": "0", "above_valence_edge_in_hse06_ev": 3.11, "below_conduction_edge_in_hse06_ev": 2.21}], "u_by_charge_in_hse06_ev": {"0": 0.9}, "states_in_hse06": [{"charge": "+1", "unpaired_electrons": 0, "lowest_of_the_charges_tried_at_fermi_levels": "below 3.49 eV", "formation_energy_in_r2scan_ev": -2.41, "correction_included_in_hse06_ev": 0.18, "bonds_of_the_added_Ti": "O at 1.81, O at 1.84, O at 1.90, O at 1.91, O at 2.07 Å", "unpaired_electrons_tried_in_either_method": [0], "starts": {"HSE06": 1, "r²SCAN": 7}, "largest_force_ev_per_angstrom": 0.036, "relaxed_positions_of_atoms_that_moved_over_0.15_angstrom": {"Al3": [9.19, 10.6, 2.8], "La30": [7.15, 6.86, 6.51], "La31": [8.93, 7.51, 9.77], "La34": [1.25, 3.54, 6.06], "O42": [0.65, 5.51, 8.31], "O45": [6.8, 6.53, 9.83], "O58": [7.71, 9.45, 6.31], "O73": [3.2, 4.24, 6.69], "O80": [11.19, 9.08, 5.04], "O81": [8.6, 5.21, 6.14], "O84": [9.32, 5.04, 10.01], "O97": [9.1, 10.63, 4.62], "O102": [9.69, 7.92, 7.17], "Ti105": [9.4, 8.86, 5.65]}}, {"charge": "0", "unpaired_electrons": 1, "carriers": "on or beside the defect", "lowest_of_the_charges_tried_at_fermi_levels": "above 3.49 eV and below 4.40 eV", "formation_energy_in_r2scan_ev": 0.55, "bonds_of_the_added_Ti": "O at 1.91, O at 1.94, O at 1.96, O at 2.09, O at 2.19 Å", "atoms_with_most_spin": [{"atom": "Ti105", "spin": 0.86}], "unpaired_electrons_tried_in_either_method": [1], "starts": {"HSE06": 1, "r²SCAN": 8}, "largest_force_ev_per_angstrom": 0.043, "relaxed_positions_of_atoms_that_moved_over_0.15_angstrom": {"Al3": [9.18, 10.6, 2.79], "La31": [8.93, 7.56, 9.71], "O42": [0.75, 5.47, 8.26], "O45": [6.79, 6.53, 9.86], "O58": [7.75, 9.52, 6.42], "O73": [3.26, 4.18, 6.66], "O80": [11.23, 9.08, 5.02], "O97": [9.08, 10.65, 4.59], "O102": [9.52, 7.53, 7.39], "Ti105": [9.39, 8.88, 5.67]}}, {"charge": "−1", "unpaired_electrons": 2, "carriers": "on or beside the defect", "lowest_of_the_charges_tried_at_fermi_levels": "above 4.40 eV", "formation_energy_in_r2scan_ev": 4.15, "correction_included_in_hse06_ev": 0.03, "bonds_of_the_added_Ti": "O at 1.99, O at 2.03, O at 2.04, O at 2.08, O at 2.66 Å", "atoms_with_most_spin": [{"atom": "Ti105", "spin": 1.57}, {"atom": "La22", "spin": 0.12, "from_the_added_atom_angstrom": 3.1, "bonds": "O at 2.29, O at 2.36, O at 2.38, O at 2.48, O at 2.49, O at 2.73 Å"}], "other_minima": [{"uncorrected_energy_over_this_in_hse06_ev": 0.09, "unpaired_electrons": 2}, {"uncorrected_energy_over_this_in_hse06_ev": 0.28, "unpaired_electrons": 0}], "unpaired_electrons_tried_in_either_method": [0, 2], "starts": {"HSE06": 3, "r²SCAN": 11}, "largest_force_ev_per_angstrom": 0.037, "relaxed_positions_of_atoms_that_moved_over_0.15_angstrom": {"Al3": [9.2, 10.6, 2.78], "O57": [2.04, 9.16, 3.15], "O58": [7.71, 9.5, 6.39], "O65": [8.84, 7.29, 4.58], "O80": [11.35, 9.22, 4.94], "O97": [9.11, 10.73, 4.57], "O102": [9.46, 7.23, 7.63], "Ti105": [9.45, 8.95, 5.6]}}]}